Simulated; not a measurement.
{"formula": "ZrMnB4", "space_group": "Pbam", "property": "altermagnetism and spin splitting", "method": {"name": "r²SCAN", "program": "dft", "known_error": "Its classing of a given order agreed with a second analysis for all 137 antiferromagnets in our tests, so it is as sure as the calculated order and structure."}, "notes": ["The remaining notes are on the crystal's structure and ground state.", "r²SCAN can give a metal moments that are too large, or that the real one lacks, and can choose the wrong order."], "caution": "The crystal's structure or ground state is in some doubt; see the notes after the results.", "structure": {"cell": {"a": 5.801, "b": 11.226, "c": 3.294}, "sites": [["Zr", "4g", 0.1286, 0.1495, 0], ["Mn", "4g", 0.1313, 0.4126, 0], ["B", "4h", 0.0239, 0.6934, 0.5], ["B", "4h", 0.1148, 0.5477, 0.5], ["B", "4h", 0.1346, 0.9675, 0.5], ["B", "4h", 0.2107, 0.8134, 0.5]], "relaxed_in": "r²SCAN", "starting_structure": "a calculated one from the Alexandria database"}, "values": {"is_altermagnet": false, "largest_spin_moment_within_a_sphere_μB": 1.83, "best_other_order_less_best_altermagnet_meV_per_magnetic_atom": -18}, "ground_state": {"method": "r²SCAN", "program": "dft", "energy_above_hull_meV_per_atom": 0, "magnetic_order": "antiferromagnetic"}, "notes_on_the_results": {"notes": ["In the calculated order, spins are parallel out to 2.48 Å, and opposed in all of the Mn–Mn pairs at 3.29 Å and in all at 4.13 Å. The real crystal's pattern can be another.", "It isn't an altermagnet, since a translation takes one spin's atoms to the other's, which makes the two spins' bands the same at every k-point. Of the orders that were searched, the best altermagnet lies 18 meV per Mn higher. That compares the best order of each sort on the structure and k-points of the search's rougher runs, and so leaves out what each gains by relaxing.", "The remaining notes are on the crystal's structure and ground state.", "Against the structure on which the magnetic orders were first compared, the lowest one's relaxation strains the crystal by up to 1.0%."]}}